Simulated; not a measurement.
{"series": "On the (110) face of a rutile difluoride, a metal atom takes 2 H in exchange for the surface's halide", "what_changes": "the compound", "about": "These values are gathered from the members' own records, and the series may have further members that aren't given here. A pair of members is compared in the methods that have both. The methods disagree on it if two put it in opposite orders, each by more than any stated margin, and it's otherwise too close to tell if one is within that margin. Signs are counted likewise. A percentage is null where the mean size is within the margin. Agreement between methods doesn't show that they're right.", "quantities": [{"quantity": "the energy to take up the last ligand from its acid, in eV", "methods_and_checks": ["A model of a step in thermal atomic layer etching. Materials and reagents are varied systematically, so this pair needn't be a known or workable etch. Each value is the energy of its equation's right side less the left, so a large positive one is a very unfavourable step. What isn't in square brackets is a gas. Each gas is the one written molecule, though some would condense or form dimers, as those of Al and Ga do strongly. Plane-wave PAW DFT, with no zero-point terms. Learned potentials proposed the structures, r²SCAN+rVV10 converged them, and any other method is a single point on those. RPBE has no dispersion term, so can put a state that dispersion binds, as it does a large adsorbed molecule, far too high. This sort missed our check against the temperatures at which chlorosilanes and TiCl₄ begin to etch fluoride powders, which tests only an order. Over 17 cases, the energy of an atom's whole removal from one flat face in r²SCAN+rVV10 put 28 of 38 like pairs (74%) in the measured order, where the mark was 75% and chance gives 50%. Those cases rest on seven slabs, and no other ligand or sort of surface was tested. With two or more ligands on the atom, one search alone can miss a far lower form. "], "members": [{"member": "MgF₂", "note": "[Mg with 1 H] + H₂ → [Mg with 2 H] + HF. By a learned potential, the surface with 2 H on its Mg atom and 2 F fewer is metastable by about 0.3 eV.", "r²SCAN+rVV10": 2.63, "HSE06-D3(BJ)": 2.38, "rev-vdW-DF2": 2.48, "RPBE": 2.23, "ωB97M-V": 2.51}, {"member": "NiF₂", "note": "[Ni with 1 H] + H₂ → [Ni with 2 H] + HF. With 1 H, 1 H lies under the surface, and no way there was calculated. So that state's energy isn't that of binding on top. With 2 H, 1 H lies under the surface, and no way there was calculated. So that state's energy isn't that of binding on top. HSE06-D3(BJ) and rev-vdW-DF2 are less sure here.", "r²SCAN+rVV10": 1.36, "HSE06-D3(BJ)": 1.1, "rev-vdW-DF2": 0.81, "RPBE": 0.5, "ωB97M-V": 1.34}, {"member": "ZnF₂", "note": "[Zn with 1 H] + H₂ → [Zn with 2 H] + HF. With 1 H, 1 H lies under the surface, and no way there was calculated. So that state's energy isn't that of binding on top. With 2 H, 1 H lies under the surface, and no way there was calculated. So that state's energy isn't that of binding on top. By a learned potential, the surface with 2 H on its Zn atom and 2 F fewer is metastable by about 2.4 eV.", "r²SCAN+rVV10": 1.51, "HSE06-D3(BJ)": 1.24, "rev-vdW-DF2": 1.24, "RPBE": 0.94, "ωB97M-V": 1.41}], "agreement": {"margin": 0.03, "all methods but RPBE": {"on_each_member's_sign": {"agree": 3, "disagree": 0}, "on_each_pair's_order": {"agree": 3, "disagree": 0}}, "all methods": {"on_each_member's_sign": {"agree": 3, "disagree": 0}, "on_each_pair's_order": {"agree": 3, "disagree": 0}}, "HSE06-D3(BJ) against r²SCAN+rVV10": {"on_each_member's_sign": {"agree": 3, "disagree": 0}, "on_each_pair's_order": {"agree": 3, "disagree": 0}, "mean_difference": -0.26, "mean_absolute_difference_as_percent_of_the_mean_size": 14.2, "mean_absolute_difference_in_changes_between_members_as_percent_of_their_mean_size": 1.6}, "rev-vdW-DF2 against r²SCAN+rVV10": {"on_each_member's_sign": {"agree": 3, "disagree": 0}, "on_each_pair's_order": {"agree": 3, "disagree": 0}, "mean_difference": -0.323, "mean_absolute_difference_as_percent_of_the_mean_size": 17.6, "mean_absolute_difference_in_changes_between_members_as_percent_of_their_mean_size": 31.5}, "ωB97M-V against r²SCAN+rVV10": {"on_each_member's_sign": {"agree": 3, "disagree": 0}, "on_each_pair's_order": {"agree": 3, "disagree": 0}, "mean_difference": -0.08, "mean_absolute_difference_as_percent_of_the_mean_size": 4.4, "mean_absolute_difference_in_changes_between_members_as_percent_of_their_mean_size": 7.9}, "RPBE against r²SCAN+rVV10": {"on_each_member's_sign": {"agree": 3, "disagree": 0}, "on_each_pair's_order": {"agree": 3, "disagree": 0}, "mean_difference": -0.61, "mean_absolute_difference_as_percent_of_the_mean_size": 33.3, "mean_absolute_difference_in_changes_between_members_as_percent_of_their_mean_size": 36.2}}}, {"quantity": "the energy for the atom to leave with its ligands, in eV", "methods_and_checks": ["A model of a step in thermal atomic layer etching. Materials and reagents are varied systematically, so this pair needn't be a known or workable etch. Each value is the energy of its equation's right side less the left, so a large positive one is a very unfavourable step. What isn't in square brackets is a gas. Each gas is the one written molecule, though some would condense or form dimers, as those of Al and Ga do strongly. Plane-wave PAW DFT, with no zero-point terms. Learned potentials proposed the structures, r²SCAN+rVV10 converged them, and any other method is a single point on those. RPBE has no dispersion term, so can put a state that dispersion binds, as it does a large adsorbed molecule, far too high. This sort missed our check against the temperatures at which chlorosilanes and TiCl₄ begin to etch fluoride powders, which tests only an order. Over 17 cases, the energy of an atom's whole removal from one flat face in r²SCAN+rVV10 put 28 of 38 like pairs (74%) in the measured order, where the mark was 75% and chance gives 50%. Those cases rest on seven slabs, and no other ligand or sort of surface was tested. With two or more ligands on the atom, one search alone can miss a far lower form. "], "members": [{"member": "MgF₂", "note": "[Mg with 2 H] → [vacancy] + MgH₂. By a learned potential, the surface with 2 H on its Mg atom and 2 F fewer is metastable by about 0.3 eV. In r²SCAN+rVV10 the vacancy can heal by 1.0 eV.", "r²SCAN+rVV10": 4.47, "HSE06-D3(BJ)": 4.39, "rev-vdW-DF2": 3.89, "RPBE": 3.21, "ωB97M-V": 4.24}, {"member": "NiF₂", "note": "[Ni with 2 H] → [vacancy] + NiH₂. With 2 H, 1 H lies under the surface, and no way there was calculated. So that state's energy isn't that of binding on top. In r²SCAN+rVV10 another spin of NiH₂ lies within 0.3 eV, which the other methods didn't calculate and may prefer. In r²SCAN+rVV10 the vacancy can heal by 0.9 eV. HSE06-D3(BJ) and rev-vdW-DF2 are less sure here.", "r²SCAN+rVV10": 4.96, "HSE06-D3(BJ)": 4.61, "rev-vdW-DF2": 4.53, "RPBE": 3.44, "ωB97M-V": 4.68}, {"member": "ZnF₂", "note": "[Zn with 2 H] → [vacancy] + ZnH₂. With 2 H, 1 H lies under the surface, and no way there was calculated. So that state's energy isn't that of binding on top. By a learned potential, the surface with 2 H on its Zn atom and 2 F fewer is metastable by about 2.4 eV. In r²SCAN+rVV10 the vacancy can heal by 0.7 eV.", "r²SCAN+rVV10": 2.18, "HSE06-D3(BJ)": 1.98, "rev-vdW-DF2": 1.68, "RPBE": 0.81, "ωB97M-V": 1.97}], "agreement": {"margin": 0.03, "all methods but RPBE": {"on_each_member's_sign": {"agree": 3, "disagree": 0}, "on_each_pair's_order": {"agree": 3, "disagree": 0}}, "all methods": {"on_each_member's_sign": {"agree": 3, "disagree": 0}, "on_each_pair's_order": {"agree": 3, "disagree": 0}}, "HSE06-D3(BJ) against r²SCAN+rVV10": {"on_each_member's_sign": {"agree": 3, "disagree": 0}, "on_each_pair's_order": {"agree": 3, "disagree": 0}, "mean_difference": -0.21, "mean_absolute_difference_as_percent_of_the_mean_size": 5.4, "mean_absolute_difference_in_changes_between_members_as_percent_of_their_mean_size": 9.7}, "rev-vdW-DF2 against r²SCAN+rVV10": {"on_each_member's_sign": {"agree": 3, "disagree": 0}, "on_each_pair's_order": {"agree": 3, "disagree": 0}, "mean_difference": -0.503, "mean_absolute_difference_as_percent_of_the_mean_size": 13.0, "mean_absolute_difference_in_changes_between_members_as_percent_of_their_mean_size": 5.4}, "ωB97M-V against r²SCAN+rVV10": {"on_each_member's_sign": {"agree": 3, "disagree": 0}, "on_each_pair's_order": {"agree": 3, "disagree": 0}, "mean_difference": -0.24, "mean_absolute_difference_as_percent_of_the_mean_size": 6.2, "mean_absolute_difference_in_changes_between_members_as_percent_of_their_mean_size": 2.5}, "RPBE against r²SCAN+rVV10": {"on_each_member's_sign": {"agree": 3, "disagree": 0}, "on_each_pair's_order": {"agree": 3, "disagree": 0}, "mean_difference": -1.38, "mean_absolute_difference_as_percent_of_the_mean_size": 35.7, "mean_absolute_difference_in_changes_between_members_as_percent_of_their_mean_size": 9.4}}}, {"quantity": "the energy of the whole removal from this site, in eV", "methods_and_checks": ["A model of a step in thermal atomic layer etching. Materials and reagents are varied systematically, so this pair needn't be a known or workable etch. Each value is the energy of its equation's right side less the left, so a large positive one is a very unfavourable step. What isn't in square brackets is a gas. Each gas is the one written molecule, though some would condense or form dimers, as those of Al and Ga do strongly. Plane-wave PAW DFT, with no zero-point terms. Learned potentials proposed the structures, r²SCAN+rVV10 converged them, and any other method is a single point on those. RPBE has no dispersion term, so can put a state that dispersion binds, as it does a large adsorbed molecule, far too high. This sort missed our check against the temperatures at which chlorosilanes and TiCl₄ begin to etch fluoride powders, which tests only an order. Over 17 cases, the energy of an atom's whole removal from one flat face in r²SCAN+rVV10 put 28 of 38 like pairs (74%) in the measured order, where the mark was 75% and chance gives 50%. Those cases rest on seven slabs, and no other ligand or sort of surface was tested. With two or more ligands on the atom, one search alone can miss a far lower form. "], "members": [{"member": "MgF₂", "note": "[surface] + 2 H₂ → [vacancy] + MgH₂ + 2 HF. In r²SCAN+rVV10 the vacancy can heal by 1.0 eV.", "r²SCAN+rVV10": 9.69, "HSE06-D3(BJ)": 9.11, "rev-vdW-DF2": 8.79, "RPBE": 7.62, "ωB97M-V": 9.22}, {"member": "NiF₂", "note": "[surface] + 2 H₂ → [vacancy] + NiH₂ + 2 HF. In r²SCAN+rVV10 another spin of NiH₂ lies within 0.3 eV, which the other methods didn't calculate and may prefer. In r²SCAN+rVV10 the vacancy can heal by 0.9 eV. HSE06-D3(BJ) and rev-vdW-DF2 are less sure here.", "r²SCAN+rVV10": 7.45, "HSE06-D3(BJ)": 6.72, "rev-vdW-DF2": 5.88, "RPBE": 4.37, "ωB97M-V": 7.22}, {"member": "ZnF₂", "note": "[surface] + 2 H₂ → [vacancy] + ZnH₂ + 2 HF. In r²SCAN+rVV10 the vacancy can heal by 0.7 eV.", "r²SCAN+rVV10": 5.07, "HSE06-D3(BJ)": 4.38, "rev-vdW-DF2": 4.08, "RPBE": 2.7, "ωB97M-V": 4.71}], "agreement": {"margin": 0.03, "all methods but RPBE": {"on_each_member's_sign": {"agree": 3, "disagree": 0}, "on_each_pair's_order": {"agree": 3, "disagree": 0}}, "all methods": {"on_each_member's_sign": {"agree": 3, "disagree": 0}, "on_each_pair's_order": {"agree": 3, "disagree": 0}}, "HSE06-D3(BJ) against r²SCAN+rVV10": {"on_each_member's_sign": {"agree": 3, "disagree": 0}, "on_each_pair's_order": {"agree": 3, "disagree": 0}, "mean_difference": -0.667, "mean_absolute_difference_as_percent_of_the_mean_size": 9.0, "mean_absolute_difference_in_changes_between_members_as_percent_of_their_mean_size": 3.2}, "rev-vdW-DF2 against r²SCAN+rVV10": {"on_each_member's_sign": {"agree": 3, "disagree": 0}, "on_each_pair's_order": {"agree": 3, "disagree": 0}, "mean_difference": -1.15, "mean_absolute_difference_as_percent_of_the_mean_size": 15.6, "mean_absolute_difference_in_changes_between_members_as_percent_of_their_mean_size": 14.5}, "ωB97M-V against r²SCAN+rVV10": {"on_each_member's_sign": {"agree": 3, "disagree": 0}, "on_each_pair's_order": {"agree": 3, "disagree": 0}, "mean_difference": -0.353, "mean_absolute_difference_as_percent_of_the_mean_size": 4.8, "mean_absolute_difference_in_changes_between_members_as_percent_of_their_mean_size": 5.2}, "RPBE against r²SCAN+rVV10": {"on_each_member's_sign": {"agree": 3, "disagree": 0}, "on_each_pair's_order": {"agree": 3, "disagree": 0}, "mean_difference": -2.51, "mean_absolute_difference_as_percent_of_the_mean_size": 33.9, "mean_absolute_difference_in_changes_between_members_as_percent_of_their_mean_size": 21.9}}}, {"quantity": "the energy of the whole removal from the bulk crystal, in eV", "methods_and_checks": ["A model of a step in thermal atomic layer etching. Materials and reagents are varied systematically, so this pair needn't be a known or workable etch. Each value is the energy of its equation's right side less the left, so a large positive one is a very unfavourable step. What isn't in square brackets is a gas. Each gas is the one written molecule, though some would condense or form dimers, as those of Al and Ga do strongly. Plane-wave PAW DFT, with no zero-point terms. Learned potentials proposed the structures, r²SCAN+rVV10 converged them, and any other method is a single point on those. RPBE has no dispersion term, so can put a state that dispersion binds, as it does a large adsorbed molecule, far too high. This sort missed our check against the temperatures at which chlorosilanes and TiCl₄ begin to etch fluoride powders, which tests only an order. Over 17 cases, the energy of an atom's whole removal from one flat face in r²SCAN+rVV10 put 28 of 38 like pairs (74%) in the measured order, where the mark was 75% and chance gives 50%. Those cases rest on seven slabs, and no other ligand or sort of surface was tested. With two or more ligands on the atom, one search alone can miss a far lower form. "], "members": [{"member": "MgF₂", "note": "[Mg's share of the crystal] + 2 H₂ → MgH₂ + 2 HF.", "r²SCAN+rVV10": 7.86, "HSE06-D3(BJ)": 7.39, "rev-vdW-DF2": 7.18, "RPBE": 6.28, "ωB97M-V": 7.44}, {"member": "NiF₂", "note": "[Ni's share of the crystal] + 2 H₂ → NiH₂ + 2 HF. In r²SCAN+rVV10 another spin of NiH₂ lies within 0.3 eV, which the other methods didn't calculate and may prefer.", "r²SCAN+rVV10": 5.49, "HSE06-D3(BJ)": 4.9, "rev-vdW-DF2": 4.36, "RPBE": 3.28, "ωB97M-V": 5.23}, {"member": "ZnF₂", "note": "[Zn's share of the crystal] + 2 H₂ → ZnH₂ + 2 HF.", "r²SCAN+rVV10": 3.9, "HSE06-D3(BJ)": 3.37, "rev-vdW-DF2": 3.16, "RPBE": 2.15, "ωB97M-V": 3.58}], "agreement": {"margin": 0.03, "all methods but RPBE": {"on_each_member's_sign": {"agree": 3, "disagree": 0}, "on_each_pair's_order": {"agree": 3, "disagree": 0}}, "all methods": {"on_each_member's_sign": {"agree": 3, "disagree": 0}, "on_each_pair's_order": {"agree": 3, "disagree": 0}}, "HSE06-D3(BJ) against r²SCAN+rVV10": {"on_each_member's_sign": {"agree": 3, "disagree": 0}, "on_each_pair's_order": {"agree": 3, "disagree": 0}, "mean_difference": -0.53, "mean_absolute_difference_as_percent_of_the_mean_size": 9.2, "mean_absolute_difference_in_changes_between_members_as_percent_of_their_mean_size": 3.0}, "rev-vdW-DF2 against r²SCAN+rVV10": {"on_each_member's_sign": {"agree": 3, "disagree": 0}, "on_each_pair's_order": {"agree": 3, "disagree": 0}, "mean_difference": -0.85, "mean_absolute_difference_as_percent_of_the_mean_size": 14.8, "mean_absolute_difference_in_changes_between_members_as_percent_of_their_mean_size": 11.4}, "ωB97M-V against r²SCAN+rVV10": {"on_each_member's_sign": {"agree": 3, "disagree": 0}, "on_each_pair's_order": {"agree": 3, "disagree": 0}, "mean_difference": -0.333, "mean_absolute_difference_as_percent_of_the_mean_size": 5.8, "mean_absolute_difference_in_changes_between_members_as_percent_of_their_mean_size": 4.0}, "RPBE against r²SCAN+rVV10": {"on_each_member's_sign": {"agree": 3, "disagree": 0}, "on_each_pair's_order": {"agree": 3, "disagree": 0}, "mean_difference": -1.85, "mean_absolute_difference_as_percent_of_the_mean_size": 32.1, "mean_absolute_difference_in_changes_between_members_as_percent_of_their_mean_size": 15.9}}}, {"quantity": "the energy to take up the last ligand from another reagent, in eV", "methods_and_checks": ["A model of a step in thermal atomic layer etching. Materials and reagents are varied systematically, so this pair needn't be a known or workable etch. Each value is the energy of its equation's right side less the left, so a large positive one is a very unfavourable step. What isn't in square brackets is a gas. Each gas is the one written molecule, though some would condense or form dimers, as those of Al and Ga do strongly. Plane-wave PAW DFT, with no zero-point terms. Learned potentials proposed the structures, r²SCAN+rVV10 converged them, and any other method is a single point on those. RPBE has no dispersion term, so can put a state that dispersion binds, as it does a large adsorbed molecule, far too high. This sort missed our check against the temperatures at which chlorosilanes and TiCl₄ begin to etch fluoride powders, which tests only an order. Over 17 cases, the energy of an atom's whole removal from one flat face in r²SCAN+rVV10 put 28 of 38 like pairs (74%) in the measured order, where the mark was 75% and chance gives 50%. Those cases rest on seven slabs, and no other ligand or sort of surface was tested. With two or more ligands on the atom, one search alone can miss a far lower form. "], "members": [{"member": "MgF₂", "note": "[Mg with 1 H] + SiH₄ → [Mg with 2 H] + SiH₃F. By a learned potential, the surface with 2 H on its Mg atom and 2 F fewer is metastable by about 0.3 eV.", "r²SCAN+rVV10": 1.47, "HSE06-D3(BJ)": 1.38, "rev-vdW-DF2": 1.38, "RPBE": 1.25, "ωB97M-V": 1.41}, {"member": "NiF₂", "note": "[Ni with 1 H] + SiH₄ → [Ni with 2 H] + SiH₃F. With 1 H, 1 H lies under the surface, and no way there was calculated. So that state's energy isn't that of binding on top. With 2 H, 1 H lies under the surface, and no way there was calculated. So that state's energy isn't that of binding on top. HSE06-D3(BJ) and rev-vdW-DF2 are less sure here.", "r²SCAN+rVV10": 0.2, "HSE06-D3(BJ)": 0.11, "rev-vdW-DF2": -0.29, "RPBE": -0.48, "ωB97M-V": 0.23}, {"member": "ZnF₂", "note": "[Zn with 1 H] + SiH₄ → [Zn with 2 H] + SiH₃F. With 1 H, 1 H lies under the surface, and no way there was calculated. So that state's energy isn't that of binding on top. With 2 H, 1 H lies under the surface, and no way there was calculated. So that state's energy isn't that of binding on top. By a learned potential, the surface with 2 H on its Zn atom and 2 F fewer is metastable by about 2.4 eV.", "r²SCAN+rVV10": 0.36, "HSE06-D3(BJ)": 0.25, "rev-vdW-DF2": 0.14, "RPBE": -0.04, "ωB97M-V": 0.31}], "agreement": {"margin": 0.03, "all methods but RPBE": {"on_each_member's_sign": {"agree": 2, "disagree": 1}, "on_each_pair's_order": {"agree": 3, "disagree": 0}}, "all methods": {"on_each_member's_sign": {"agree": 1, "disagree": 2}, "on_each_pair's_order": {"agree": 3, "disagree": 0}}, "HSE06-D3(BJ) against r²SCAN+rVV10": {"on_each_member's_sign": {"agree": 3, "disagree": 0}, "on_each_pair's_order": {"agree": 3, "disagree": 0}, "mean_difference": -0.0967, "mean_absolute_difference_as_percent_of_the_mean_size": 14.3, "mean_absolute_difference_in_changes_between_members_as_percent_of_their_mean_size": 1.6}, "rev-vdW-DF2 against r²SCAN+rVV10": {"on_each_member's_sign": {"agree": 2, "disagree": 1}, "on_each_pair's_order": {"agree": 3, "disagree": 0}, "mean_difference": -0.267, "mean_absolute_difference_as_percent_of_the_mean_size": 39.4, "mean_absolute_difference_in_changes_between_members_as_percent_of_their_mean_size": 31.5}, "ωB97M-V against r²SCAN+rVV10": {"on_each_member's_sign": {"agree": 3, "disagree": 0}, "on_each_pair's_order": {"agree": 3, "disagree": 0}, "mean_difference": -0.0267, "mean_absolute_difference_as_percent_of_the_mean_size": 6.9, "mean_absolute_difference_in_changes_between_members_as_percent_of_their_mean_size": 7.1}, "RPBE against r²SCAN+rVV10": {"on_each_member's_sign": {"agree": 1, "disagree": 2}, "on_each_pair's_order": {"agree": 3, "disagree": 0}, "mean_difference": -0.433, "mean_absolute_difference_as_percent_of_the_mean_size": 64.0, "mean_absolute_difference_in_changes_between_members_as_percent_of_their_mean_size": 36.2}}}, {"quantity": "the energy of the whole removal from this site by that reagent, in eV", "methods_and_checks": ["A model of a step in thermal atomic layer etching. Materials and reagents are varied systematically, so this pair needn't be a known or workable etch. Each value is the energy of its equation's right side less the left, so a large positive one is a very unfavourable step. What isn't in square brackets is a gas. Each gas is the one written molecule, though some would condense or form dimers, as those of Al and Ga do strongly. Plane-wave PAW DFT, with no zero-point terms. Learned potentials proposed the structures, r²SCAN+rVV10 converged them, and any other method is a single point on those. RPBE has no dispersion term, so can put a state that dispersion binds, as it does a large adsorbed molecule, far too high. This sort missed our check against the temperatures at which chlorosilanes and TiCl₄ begin to etch fluoride powders, which tests only an order. Over 17 cases, the energy of an atom's whole removal from one flat face in r²SCAN+rVV10 put 28 of 38 like pairs (74%) in the measured order, where the mark was 75% and chance gives 50%. Those cases rest on seven slabs, and no other ligand or sort of surface was tested. With two or more ligands on the atom, one search alone can miss a far lower form. "], "members": [{"member": "MgF₂", "note": "[surface] + 2 SiH₄ → [vacancy] + MgH₂ + 2 SiH₃F. In r²SCAN+rVV10 the vacancy can heal by 1.0 eV.", "r²SCAN+rVV10": 7.38, "HSE06-D3(BJ)": 7.11, "rev-vdW-DF2": 6.59, "RPBE": 5.67, "ωB97M-V": 7.01}, {"member": "NiF₂", "note": "[surface] + 2 SiH₄ → [vacancy] + NiH₂ + 2 SiH₃F. In r²SCAN+rVV10 another spin of NiH₂ lies within 0.3 eV, which the other methods didn't calculate and may prefer. In r²SCAN+rVV10 the vacancy can heal by 0.9 eV. HSE06-D3(BJ) and rev-vdW-DF2 are less sure here.", "r²SCAN+rVV10": 5.14, "HSE06-D3(BJ)": 4.72, "rev-vdW-DF2": 3.68, "RPBE": 2.42, "ωB97M-V": 5.02}, {"member": "ZnF₂", "note": "[surface] + 2 SiH₄ → [vacancy] + ZnH₂ + 2 SiH₃F. In r²SCAN+rVV10 the vacancy can heal by 0.7 eV.", "r²SCAN+rVV10": 2.76, "HSE06-D3(BJ)": 2.38, "rev-vdW-DF2": 1.88, "RPBE": 0.75, "ωB97M-V": 2.5}], "agreement": {"margin": 0.03, "all methods but RPBE": {"on_each_member's_sign": {"agree": 3, "disagree": 0}, "on_each_pair's_order": {"agree": 3, "disagree": 0}}, "all methods": {"on_each_member's_sign": {"agree": 3, "disagree": 0}, "on_each_pair's_order": {"agree": 3, "disagree": 0}}, "HSE06-D3(BJ) against r²SCAN+rVV10": {"on_each_member's_sign": {"agree": 3, "disagree": 0}, "on_each_pair's_order": {"agree": 3, "disagree": 0}, "mean_difference": -0.357, "mean_absolute_difference_as_percent_of_the_mean_size": 7.0, "mean_absolute_difference_in_changes_between_members_as_percent_of_their_mean_size": 3.2}, "rev-vdW-DF2 against r²SCAN+rVV10": {"on_each_member's_sign": {"agree": 3, "disagree": 0}, "on_each_pair's_order": {"agree": 3, "disagree": 0}, "mean_difference": -1.04, "mean_absolute_difference_as_percent_of_the_mean_size": 20.5, "mean_absolute_difference_in_changes_between_members_as_percent_of_their_mean_size": 14.5}, "ωB97M-V against r²SCAN+rVV10": {"on_each_member's_sign": {"agree": 3, "disagree": 0}, "on_each_pair's_order": {"agree": 3, "disagree": 0}, "mean_difference": -0.25, "mean_absolute_difference_as_percent_of_the_mean_size": 4.9, "mean_absolute_difference_in_changes_between_members_as_percent_of_their_mean_size": 5.4}, "RPBE against r²SCAN+rVV10": {"on_each_member's_sign": {"agree": 3, "disagree": 0}, "on_each_pair's_order": {"agree": 3, "disagree": 0}, "mean_difference": -2.15, "mean_absolute_difference_as_percent_of_the_mean_size": 42.1, "mean_absolute_difference_in_changes_between_members_as_percent_of_their_mean_size": 21.9}}}]}